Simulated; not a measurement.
{"formula": "Ir3Te4S2", "space_group": "C2/m", "property": "Bader charges", "method": {"name": "r²SCAN, with Bader's analysis of the density", "program": "our DFT code", "known_error": "In our tests on over 100 crystals, our DFT code's and VASP's mean charges of an element differed by 0.01 e in the median, and by about 0.3 e at most, in perchlorates, where our DFT code's match a calculation with all the electrons."}, "notes": ["Sites are numbered by element in the order of the structure's list, and are given only where an element's atoms differ by 0.05 e or more.", "A Bader charge is not an oxidation state: in a salt it's usually smaller, and in an alloy it also counts how the atoms share the space.", "Our own script averages the atoms' charges, and gives any maximum of the density on a bond between two like atoms of a non-metal or metalloid to those atoms.", "Electrons between the atoms, as in an electride, count as an atom's unless the density has a maximum there.", "The values leave out spin–orbit coupling."], "structure": {"cell": {"a": 19.275, "b": 3.889, "c": 5.212, "beta": 94.52}, "sites": [["Ir", "2a", 0, 0, 0], ["Ir", "4i", 0.3421, 0, 0.5228], ["Te", "4i", 0.2213, 0, 0.7425], ["Te", "4i", 0.4535, 0, 0.2771], ["S", "4i", 0.1163, 0, 0.2195]], "relaxed_in": "r²SCAN", "starting_structure": "a calculated one from the Open Quantum Materials Database"}, "values": {"mean_charges_e": {"Ir": -0.08, "Te": 0.33, "S": -0.53}, "charges_of_unlike_sites_e": {"Ir1": -0.04, "Ir2": -0.1}, "mean_basin_volumes_Å3": {"Ir": 18.9, "Te": 24.4, "S": 20.3}}, "ground_state": {"method": "r²SCAN", "program": "our DFT code", "energy_above_hull_meV_per_atom": 38, "magnetic_order": "none"}, "run_times": {"this_property": ["Our DFT code, r²SCAN single point with Bader charges (9 atoms, 512 k-points): 16 s on 16 vCPUs (AMD EPYC)."]}}